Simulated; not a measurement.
{"formula": "Rb3BiNp2O9", "space_group": "P-3m1", "property": "magnetic ground state among collinear orders", "method": {"name": "r²SCAN", "program": "dft", "known_error": "On compounds of Ce, Yb and the actinides in our tests, it told rightly whether a magnet has a net moment or is an antiferromagnet in 29 of 41, and gave moments to 30 of 43 that have no magnetic order."}, "notes": ["The moments are spins alone, and a site's is that within a sphere whose radius is about 0.4 of its atom's shortest bond.", "A label such as O2 counts that element's sites, in the structure's order.", "The values with spin–orbit coupling rest on a further run, with no atom moved and the spins started along c. All the others leave it out. A small change in an actinide's spin doesn't show that the coupling matters little.", "A partly filled 5f shell has several states in r²SCAN, and a calculation can end in one that is up to 0.1 eV per atom above the lowest, with another gap and another ranking of the magnetic orders.", "The moments on neptunium are the spins alone, without the orbital moment, which opposes the spin and is usually as large or larger. The real moments on neptunium, and their order, may be quite different, or they may vanish.", "The fillings of the 5f orbitals in these states weren't compared, so some of the difference between them may not be a coupling of the spins.", "r²SCAN puts the filled 5f levels of neptunium too high and the empty ones too low, so the real gap may be much wider than r²SCAN's, as it was by 1.5 to 2 eV in our tests of three dioxides.", "With spin–orbit coupling a gap in r²SCAN is usually too narrow, so it needn't be nearer the real one than the gap without."], "caution": "Some of these results are doubtful; see the notes after them.", "values": {"magnetic_order": "antiferromagnetic", "kind_of_order_is_decided_in_this_method": true, "net_moment_μB_per_formula_unit": 0.0, "site_moments_μB": {"Np": [1.06, -1.06], "O2": [0.04, -0.04]}, "with_spin_orbit": {"sizes_of_spin_moments_μB": {"Np": 0.99}}, "without_it_on_the_same_k_points": {"sizes_of_spin_moments_μB": {"Np": 1.06}}, "list_of_orders": [{"order": "the ground state's order (spins opposed in all of the Np–Np pairs at 4.30 Å and all at 6.19 Å)", "energy_meV_per_magnetic_atom": -22}, {"order": "spins opposed in 2/3 of the Np–Np pairs at 4.30 Å and 1/3 at 6.19 Å", "energy_meV_per_magnetic_atom": -16.6}, {"order": "spins opposed in all of the Np–Np pairs at 4.30 Å and none at 6.19 Å", "energy_meV_per_magnetic_atom": -15.8}, {"order": "spins opposed in 2/3 of the Np–Np pairs at 4.30 Å and 2/3 at 6.19 Å", "energy_meV_per_magnetic_atom": -12.0}, {"order": "parallel spins", "energy_meV_per_magnetic_atom": 0}]}, "structure": {"cell": {"a": 6.126, "c": 7.523}, "sites": [["Rb", "1a", 0, 0, 0], ["Rb", "2d", "1/3", "2/3", 0.339], ["Bi", "1b", 0, 0, 0.5], ["Np", "2d", "1/3", "2/3", 0.838], ["O", "3e", 0.5, 0, 0], ["O", "6i", 0.1781, 0.8219, 0.6836]], "relaxed_in": "r²SCAN", "starting_structure": "a calculated one from the Alexandria database"}, "ground_state": {"method": "r²SCAN", "program": "dft", "energy_above_hull_meV_per_atom": 16}, "notes_on_the_results": {"notes": ["By their coarse meshes of k-points, the list's energies can be several meV off.", "Spins are opposed in all of the Np–Np pairs at 4.30 Å and in none at 6.13 Å. The spins form alternating (001) layers, 2.4 to 5.1 Å apart. The pairs that O bridges at over 140° are Np–O–Np at 4.30 Å (180°), all opposed.", "This is the lowest state found from nine collinear starts. The list's distances and energies, per Np, are from rougher runs with fewer k-points, on the structure relaxed from parallel spins. With the full k-points, and relaxed only where that promised a gain, this state lies 22 meV per Np below parallel spins. Relaxing this order promised next to no gain, so its structure is the one to which the parallel start relaxed. The list leaves out further states, from −10.9 up."]}}